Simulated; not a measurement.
{"formula": "SrS2", "space_group": "I4/mcm", "property": "point defect", "of": {"defect": "Sr vacancy"}, "method": {"name": "HSE06 supercell at one k-point, with the atoms held where r²SCAN left them after a search in PBEsol, and corrected for its size", "program": "VASP 6.6.1, with our DFT code for the band gap and the permittivities, and pydefect 0.10.1 for the correction"}, "notes": ["Charges from +2 to −2 were calculated, in a supercell of 48 atoms whose images lie 11.6 Å apart. There, at one mean-value k-point, away from Γ, VASP relaxed eleven defect structures with PBEsol, and then, with r²SCAN, the best at each charge that the defect held. A relaxation stops, often at its first step in the second functional, once it is predicted to gain under 4 meV more in the first or 8 meV in the second, and that gain is counted. One that runs out of steps may have up to 50 meV left. The size correction (after Kumagai and Oba) uses a static permittivity of 9.2 to 9.5 by axis.", "VASP then ran HSE06 on one of the defect's structures and on the perfect cell, with the atoms held. Those are the states that were stable in r²SCAN or might become so, and the hybrid hasn't tested any other charge. The valence-band top is the perfect cell's highest level, moved by r²SCAN's step from its k-point to the true top, and the gap of 2.4 eV is HSE06's by our DFT code.", "The remaining notes are on the crystal's structure and ground state.", "The measured crystal that matches it was made under high pressure, and may be only metastable at normal pressure.", "The gap in r²SCAN is typically 20 to 30% too narrow, by our tests."], "caution": "Some of these results are doubtful; see the notes after them.", "structure": {"cell": {"a": 6.128, "c": 7.683}, "sites": [["Sr", "4a", 0, 0, 0.25], ["S", "8h", 0.1218, 0.6218, 0]], "relaxed_in": "r²SCAN", "starting_structure": "a measured one from the Crystallography Open Database"}, "values": {"host_band_gap_eV": 2.35, "stable_charges": null, "transition_levels": [{"charges": "0/-1", "above_valence_band_eV": null, "below_conduction_band_eV": null}, {"charges": "-1/-2", "above_valence_band_eV": null, "below_conduction_band_eV": null}]}, "ground_state": {"method": "r²SCAN", "program": "our DFT code", "energy_above_hull_meV_per_atom": 22, "magnetic_order": "none"}, "notes_on_the_results": {"notes": ["As the Fermi level rises through the gap, the defect's charge seems to go from 0 to −1, then −2. (0/−1) isn't settled: at a charge of 0, a further hole may well be held like the one before it, but this method can't show by how much. (−1/−2) isn't settled: at a charge of −1, its hole might trap itself in so polar a crystal, and no distortion that would trap it was calculated. It isn't known whether the defect can turn positive.", "Counting from the valence-band top, the study from r²SCAN's energies, in the same gap, has (0/−1) not settled; (−1/−2) not settled. Not all of that study's levels are settled.", "At a charge of −2, its 8 nearest S (at first 3.10 Å away) move about 0.1 Å outwards.", "The study in r²SCAN has these doubts, which the hybrid hasn't tested. Two or more of the vacancy's holes can bond the anions around it in many ways, and the search began from few of those. In our tests on cations' vacancies a wider one lowered some states by over 1 eV, and changed the stable charges of 25 of 38, mostly by adding a positive one low in the gap. So at the charges that hold that many holes the energy may be too high, and a stable charge or a level may be missing or wrong.", "The remaining notes are on the crystal's structure and ground state.", "Only estimates put some other structures of this formula higher, so one may still be lower. They rest partly on a stored DFT result in ABINIT's r²SCAN, shifted by a fit to the scale of our DFT code's r²SCAN, and partly on a structure that a learned potential relaxed, and DFT didn't."], "on_the_method": {"known_error": "This sort of defect wasn't checked systematically, but donors' levels deeper than 0.1 eV were 0.3 eV from measured ones on average, and anion vacancies' 0.5 eV."}}, "run_times": {"this_property": ["Our DFT code, r²SCAN single point (6 atoms, 75 k-points): 6 s on 4 vCPUs (Intel Xeon Platinum 8259CL).", "Our DFT code, HSE06 single point with band energies (6 atoms, 75 k-points, bands at 4 k-points): 20 s on 16 vCPUs (Intel Xeon).", "Our DFT code, r²SCAN single point with band energies (6 atoms, 5×5×5 k-mesh, bands at 4 k-points): 7 s on 4 vCPUs (Intel Xeon).", "Our DFT code, r²SCAN DFPT Γ-point phonons, permittivity and Born charges with their ground state (6 atoms, 5×5×5 k-mesh, further k-points of its own for the field's response): 10 s on 16 vCPUs (AMD EPYC).", "pydefect, finite-size charge corrections, 10 runs: 2 to 5 s each on 4 vCPUs (AMD EPYC), summing to 31 s.", "Its runs, timed or not, include those on the perfect crystal, and the semilocal search for the defect's structures."]}}